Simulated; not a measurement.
{"formula": "Ba2LaPdO6", "space_group": "Fm-3m", "property": "relaxed structure and formation energy", "method": {"name": "r²SCAN", "program": "dft", "known_error": "On oxides and halides in our tests, it missed measured formation enthalpies by 0.07 eV per atom and volumes by 1% on average. Its competing phases and elements may have used any of our builds. Put on one zero, their energies agreed within 0.13 meV per atom in nine of ten, but about one magnetic run in fifty ended in another state."}, "notes": ["A learned potential took the relaxation's first steps, and DFT finished it. No distortion of lower symmetry was looked for, except any that an order of spins or orbitals brings, so the crystal may be unstable against one.", "The hull is built from a list of measured and predicted phases of these elements, in the same method. Most of those were relaxed by a learned potential and then loosely by DFT, which in a few left the potential's cell as it was.", "In our tests the cohesive energies of 22 transition metals missed by 0.4 eV per atom on average, and a compound carries its elements' errors in proportion.", "The states at the Fermi level are averaged over about 0.1 eV.", "Our list of phases has no other structure of this formula, so none was compared.", "Without a U, r²SCAN can turn an insulating oxide or halide with moments into a metal.", "r²SCAN can give a metal moments that are too large, or that the real one lacks, and can choose the wrong order."], "caution": "Some of these results are doubtful; see the notes after them.", "structure": {"cell": {"a": 8.561}, "sites": [["Ba", "8c", 0.25, 0.25, 0.25], ["La", "4a", 0, 0, 0], ["Pd", "4b", 0.5, 0.5, 0.5], ["O", "24e", 0.2702, 0, 0]], "relaxed_in": "r²SCAN", "before_relaxation": {"source": "a calculated one from the Alexandria database", "space_group": "Fm-3m", "cell": {"a": 8.647}, "sites": [["Ba", "8c", 0.25, 0.25, 0.25], ["La", "4a", 0, 0, 0], ["Pd", "4b", 0.5, 0.5, 0.5], ["O", "24e", 0.2682, 0, 0]]}}, "values": {"formation_energy_eV_per_atom": -2.3, "energy_above_hull_meV_per_atom": 58, "cohesive_energy_eV_per_atom": 5.21, "band_gap_eV": 0.0, "states_at_fermi_level_per_eV_per_atom": 0.55, "unenhanced_sommerfeld_coefficient_mJ_per_K2_per_mol_of_atoms": 1.31, "density_g_per_cm3": 6.52, "volume_Å3_per_atom": 15.68, "magnetic_order": "ferromagnetic", "kind_of_order_is_decided_in_this_method": true, "net_moment_μB_per_formula_unit": 1.0, "dimensions_of_bonding": 3, "is_polar": false, "nearest_neighbours_Å": {"Pd–O": 1.97, "La–O": 2.31, "Ba–O": 3.03}, "neighbours": {"Ba": "12 O at 3.03 Å [BaO₁₂ cuboctahedron]", "La": "6 O at 2.31 Å [LaO₆ octahedron]", "Pd": "6 O at 1.97 Å [PdO₆ octahedron]", "O": "1 Pd at 1.97 Å, 1 La at 2.31 Å and 4 Ba at 3.03 Å"}, "shortest_distances_of_other_pairs_Å": {"Ba–La": 3.71, "Ba–Pd": 3.71}, "lowest_mixture_of_other_formulas": [{"formula": "Ba5Pd2O9", "space_group": "P321", "share_of_atoms": 0.533, "formation_energy_eV_per_atom": -2.133, "structure_is_by_analogy": true}, {"formula": "La2O2(O2)", "space_group": "C2/m", "share_of_atoms": 0.3, "formation_energy_eV_per_atom": -3.141, "structure_is_by_analogy": true}, {"formula": "BaPdO3", "space_group": "P6_3cm", "share_of_atoms": 0.167, "formation_energy_eV_per_atom": -1.664, "structure_is_by_analogy": true}], "energy_above_that_mixture_meV_per_atom": 58}, "notes_on_the_results": {"notes": ["Through its 12 O, Ba shares faces with 6 Ba, 4 La and 4 Pd, and corners with 12 Ba. Through its 6 O, La shares faces with 8 Ba, and corners with 6 Pd. Through its 6 O, Pd shares faces with 8 Ba, and corners with 6 La.", "The formation energy is relative to bcc Ba, double hcp La, fcc Pd (ferromagnetic in r²SCAN, unlike the real metal; the moments lower that metal by about 10 meV per Pd atom) and O₂ molecules.", "The Pd ions lie on a symmetry axis and, by a rough count from the net moment, may have their d level partly filled. Uniform strains that split it led to no clearly lower state, but no run started from a Jahn–Teller distortion that alternates from ion to ion. So r²SCAN could have missed a gap that needs such a distortion, or an order of the orbitals or charges."]}, "run_times": {"relaxation_and_ground_state": ["The learned potential PET-MAD, first guess at the structure, which DFT may not use (10 atoms): 11 s on 4 vCPUs (Intel Xeon).", "r²SCAN single point, 11 runs: from 7 s (10 atoms, 6×6×6 k-mesh, light settings) to 26 s (20 atoms, 108 k-points, spin-polarised, light settings) on 4 vCPUs (AMD EPYC), summing to 2.1 min.", "r²SCAN single point, 4 runs (spin-polarised): from 11 s (20 atoms, 108 k-points, light settings) to 23 s (40 atoms, 128 k-points) on 16 vCPUs (AMD EPYC), summing to 62 s.", "r²SCAN relaxation (10 atoms, 6×6×6 k-mesh, spin-polarised, 5 steps): 10 s on 16 vCPUs (AMD EPYC).", "r²SCAN single point with band energies (10 atoms, 8×8×8 k-mesh, bands at 68 k-points, spin-polarised): 9 s on 16 vCPUs (AMD EPYC).", "r²SCAN single point with band energies (10 atoms, 8×8×8 k-mesh, bands at 12 k-points, spin-polarised): 21 s on 4 vCPUs (AMD EPYC).", "Together these used 32 vCPU-minutes."]}}